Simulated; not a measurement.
{"material": "amorphous Si₉₅Al₅ oxide", "family": "silicate glasses and oxynitrides", "design": {"base": "Si", "second": "Al", "second_percent": 5, "third": null, "third_percent": 0, "fourth": null, "fourth_percent": 0, "nitrogen": 0}, "nominal_atomic_percent": {"Al": 1.68, "O": 66.39, "Si": 31.93}, "method": "One cell of this glass, which learned potentials quenched from the melt and DFT then relaxed. One cell's values scatter about the glass's. Springs kept the hot anions from pairing. So fast a quench leaves more disorder than a real glass has, and the composition may really crystallise or unmix. VASP then calculated the cells in r²SCAN+rVV10 at one k-point, without spin. A cell counts as relaxed if no force is over 0.15 eV/Å. A learned potential proposes how the ions follow a strain or a field, and directions in which it slides are pinned. That can leave one cell's modulus a fifth too high. The moduli are Voigt's averages, an upper bound. Neighbours are counted within 1.32 times the cation's usual distance to its three nearest anions, and their means are over the cations. The mean bond length averages each kind of bond's median. The formation energy is from the elements' crystals and molecules, whose runs had their own cutoff and k-meshes, with no correction. The electrons' responses are plain r²SCAN's. The spectrum is of independent electrons on a finer mesh, with the empty bands raised by HSE06's shift. Tauc's line is fitted where α is 30,000 to 200,000 per cm, and no gap is given where it ends well below the cells' lowest transitions. The index is at 633 nm, from ε∞ in a finite field, with that spectrum's dispersion.", "check_against_measurements": {"summary": "Against measurements on dense films and bulk glasses of oxides and oxynitrides, this method's mean error, and its root-mean-square error in a change, were: density 1% low and 5% (45 cases); Young's modulus 18% low and 21% (29 cases); index 1% high and 3% (34 cases); dielectric constant κ 3% low and 37% (76 cases); Tauc gap 13% low and 23% (31 cases, and 1 with no value). Over amorphous materials of all sorts, they were 1% high and 2% for 50 bond lengths, and 1% high and 13% for 53 coordination numbers. No formation energy or thermal conductivity was compared.", "properties": {"density": {"bar": "met", "least_change_taken_as_resolved": "12%"}, "Young's modulus": {"bar": "missed, with an error in a change of 21% (23% among films), against a bar of 11% and 64% for predicting no change", "least_change_taken_as_resolved": "26%"}, "refractive index": {"bar": "missed, with an error in a change of 4.1% among films, against a bar of 3.5% and 19% for predicting no change", "least_change_taken_as_resolved": "7%"}, "dielectric constant κ": {"bar": "missed, with an error in a change of 37% (45% among films), against a bar of 15% and 90% for predicting no change", "least_change_taken_as_resolved": "45%"}, "Tauc gap": {"bar": "missed, with an error in a change of 23%, against a bar of 9% and 39% for predicting no change", "least_change_taken_as_resolved": "26%"}, "mean bond length": {"bar": "missed, with an error in a change of 2.7% among films, against a bar of 2% and 22% for predicting no change", "least_change_taken_as_resolved": "4%"}, "mean coordination number": {"bar": "missed, with an error in a change of 13% (15% among films), against a bar of 10% and 69% for predicting no change", "least_change_taken_as_resolved": "17%"}}}, "atoms_in_the_cell": {"Al": 2, "O": 67, "Si": 32}, "density_g_per_cm3": 2.285, "youngs_modulus_gpa": 72.604, "mean_coordination": 4.029, "mean_bond_length_angstrom": 1.628, "formation_energy_ev_per_atom": -2.964, "static_dielectric_constant": 4.108, "refractive_index": 1.479, "tauc_gap_ev": 7.472, "bulk_modulus_gpa": 41.937, "shear_modulus_gpa": 29.966, "electronic_dielectric_constant": 2.164, "hse06_gap_between_levels_at_gamma_ev": 6.308, "failures": [], "structure_from_the_learned_potential": {"cubic_cell_side_angstrom": 11.391, "positions_angstrom": {"Al": [[8.229, 8.07, 3.26], [11.338, 3.485, 5.043]], "O": [[11.365, 8.072, 5.188], [2.884, 5.557, 9.527], [3.885, 8.466, 4.744], [4.523, 3.24, 7.306], [7.123, 6.907, 10.19], [3.651, 4.21, 5.001], [0.28, 5.385, 9.242], [3.633, 8.289, 2.203], [5.633, 10.403, 5.385], [10.567, 5.741, 0.354], [7.959, 10.146, 8.424], [7.499, 0.387, 1.168], [8.182, 9.377, 11.076], [9.636, 0.752, 8.086], [2.174, 4.456, 7.358], [9.116, 7.879, 9.078], [4.173, 9.694, 0.084], [8.935, 5.282, 9.755], [4.45, 5.818, 6.875], [0.748, 2.566, 0.885], [0.001, 5.465, 5.347], [5.744, 8.091, 6.518], [11.165, 3.36, 3.316], [7.226, 2.872, 0.792], [10.039, 3.645, 6.206], [1.041, 2.289, 5.584], [4.503, 0.664, 7.882], [5.479, 10.248, 2.239], [10.389, 10.103, 1.102], [1.522, 10.127, 0.085], [1.935, 6.897, 3.915], [2.582, 8.066, 10.205], [0.402, 7.921, 0.935], [4.334, 6.136, 3.401], [3.665, 9.715, 7.009], [10.031, 9.802, 6.801], [9.265, 7.786, 1.655], [8.854, 1.21, 10.587], [9.413, 6.055, 7.488], [0.255, 0.85, 2.722], [8.088, 11.329, 6.041], [1.952, 0.352, 7.23], [10.52, 3.454, 10.508], [0.085, 1.118, 10.089], [6.959, 6.234, 7.839], [5.293, 3.827, 2.632], [7.852, 4.309, 2.904], [10.648, 10.498, 4.385], [7.997, 9.664, 2.359], [1.086, 9.774, 2.662], [6.097, 8.035, 1.035], [10.938, 6.467, 2.993], [9.612, 2.029, 1.592], [1.776, 11.282, 4.661], [4.573, 6.512, 11.165], [6.117, 1.578, 5.961], [2.901, 10.595, 9.379], [7.027, 0.414, 3.738], [8.877, 8.614, 4.713], [7.156, 6.8, 3.392], [10.135, 10.304, 9.786], [6.589, 5.386, 0.882], [8.789, 5.623, 5.003], [3.574, 1.487, 5.562], [4.671, 7.453, 8.778], [6.183, 4.871, 4.844], [1.653, 3.232, 9.767]], "Si": [[3.664, 4.442, 6.639], [5.511, 6.852, 7.531], [0.543, 9.514, 1.174], [8.931, 10.889, 7.322], [8.819, 9.357, 9.559], [3.434, 7.451, 3.585], [8.984, 9.34, 1.046], [4.723, 9.178, 5.916], [10.03, 0.547, 9.658], [1.713, 4.644, 8.936], [10.703, 6.867, 1.458], [4.838, 9.003, 1.383], [4.694, 1.76, 6.7], [3.663, 6.896, 9.904], [0.399, 6.748, 4.368], [11.128, 2.268, 2.151], [3.248, 11.012, 7.885], [2.8, 9.61, 10.624], [0.593, 10.981, 3.633], [8.261, 6.47, 8.847], [10.418, 5.033, 10.253], [6.693, 0.222, 5.315], [2.019, 1.061, 5.757], [6.707, 4.063, 1.771], [4.822, 4.705, 3.958], [9.78, 5.225, 6.213], [0.474, 2.574, 10.677], [6.897, 10.967, 2.393], [6.17, 6.696, 0.047], [7.52, 5.39, 4.081], [10.222, 9.229, 5.302], [8.342, 1.696, 0.662]]}}, "structure_relaxed_by_dft": {"cubic_cell_side_angstrom": 11.374, "positions_angstrom": {"Al": [[8.21, 8.049, 3.251], [11.315, 3.481, 5.035]], "O": [[11.347, 8.056, 5.184], [2.867, 5.553, 9.514], [3.899, 8.455, 4.726], [4.519, 3.256, 7.294], [7.112, 6.907, 10.177], [3.633, 4.197, 4.984], [0.262, 5.368, 9.216], [3.621, 8.27, 2.188], [5.635, 10.403, 5.365], [10.543, 5.728, 0.347], [7.944, 10.138, 8.415], [7.502, 0.369, 1.158], [8.164, 9.371, 11.064], [9.64, 0.749, 8.068], [2.16, 4.453, 7.338], [9.104, 7.862, 9.075], [4.182, 9.678, 0.079], [8.906, 5.256, 9.732], [4.426, 5.831, 6.838], [0.756, 2.572, 0.889], [11.371, 5.45, 5.341], [5.745, 8.096, 6.514], [11.14, 3.363, 3.311], [7.219, 2.855, 0.785], [10.017, 3.628, 6.201], [1.046, 2.3, 5.574], [4.511, 0.673, 7.878], [5.473, 10.232, 2.249], [10.373, 10.101, 1.111], [1.53, 10.127, 0.101], [1.937, 6.885, 3.916], [2.564, 8.058, 10.202], [0.394, 7.914, 0.929], [4.332, 6.122, 3.395], [3.656, 9.721, 6.983], [10.017, 9.774, 6.801], [9.25, 7.777, 1.653], [8.848, 1.196, 10.561], [9.389, 6.054, 7.471], [0.267, 0.848, 2.721], [8.087, 11.314, 6.025], [1.953, 0.381, 7.243], [10.502, 3.435, 10.492], [0.102, 1.104, 10.085], [6.93, 6.212, 7.837], [5.286, 3.806, 2.624], [7.843, 4.297, 2.899], [10.623, 10.484, 4.382], [7.987, 9.649, 2.369], [1.082, 9.75, 2.675], [6.097, 8.021, 1.043], [10.925, 6.458, 2.988], [9.607, 2.011, 1.584], [1.768, 11.26, 4.68], [4.564, 6.505, 11.147], [6.122, 1.596, 5.954], [2.914, 10.583, 9.37], [7.026, 0.44, 3.723], [8.861, 8.59, 4.702], [7.13, 6.784, 3.387], [10.129, 10.278, 9.769], [6.583, 5.369, 0.876], [8.781, 5.614, 4.988], [3.577, 1.488, 5.565], [4.651, 7.448, 8.761], [6.171, 4.846, 4.841], [1.653, 3.229, 9.748]], "Si": [[3.649, 4.447, 6.618], [5.493, 6.85, 7.512], [0.544, 9.507, 1.181], [8.924, 10.872, 7.309], [8.803, 9.342, 9.547], [3.432, 7.437, 3.575], [8.967, 9.338, 1.049], [4.723, 9.18, 5.9], [10.033, 0.54, 9.64], [1.702, 4.64, 8.916], [10.684, 6.854, 1.452], [4.833, 8.991, 1.384], [4.701, 1.771, 6.698], [3.647, 6.892, 9.892], [0.401, 6.735, 4.365], [11.118, 2.263, 2.15], [3.25, 11.009, 7.878], [2.799, 9.604, 10.615], [0.594, 10.966, 3.64], [8.238, 6.458, 8.834], [10.389, 5.014, 10.233], [6.696, 0.241, 5.301], [2.018, 1.069, 5.76], [6.699, 4.046, 1.764], [4.811, 4.685, 3.947], [9.76, 5.21, 6.205], [0.482, 2.566, 10.665], [6.891, 10.953, 2.392], [6.163, 6.684, 0.052], [7.505, 5.376, 4.077], [10.202, 9.211, 5.298], [8.337, 1.683, 0.65]]}}, "run_times": ["melt and quench on the learned potential PET-MAD-S 1.6 (with VASP's single points, to correct its pressure), 5 runs (101 atoms): 6,419 to 7,019 s each on 4 vCPUs (AMD EPYC).", "r²SCAN+rVV10 relaxation in VASP, 6 runs (99 to 101 atoms): 194 to 413 s each on 16 vCPUs (AMD EPYC, Intel Xeon).", "r²SCAN response to a field in VASP, 4 runs (101 atoms): 1,042 to 2,317 s each on 16 vCPUs (AMD EPYC).", "r²SCAN+rVV10 force constants in VASP, 4 runs (101 atoms): 458 to 808 s each on 16 vCPUs (AMD EPYC, Intel Xeon).", "r²SCAN+rVV10 elastic constants in VASP, 6 runs (99 to 101 atoms): 796 to 1,124 s each on 16 vCPUs (AMD EPYC).", "HSE06 levels in VASP, 4 runs (101 atoms): 151 to 207 s each on 16 vCPUs (AMD EPYC).", "r²SCAN optical spectrum in VASP, 4 runs (101 atoms): 514 to 1,076 s each on 16 vCPUs (AMD EPYC).", "r²SCAN response to a field in VASP (again, by damped steps, as the Born charges had missed their sum rule), 3 runs (101 atoms): 1,732 to 3,153 s each on 16 vCPUs (AMD EPYC, Intel Xeon).", "melt and quench on the learned potential PET-MAD-S 1.6 (99 atoms): 9,451 s on 4 vCPUs (AMD EPYC)."]}